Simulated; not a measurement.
{"formula": "C8H7NO4S", "space_group": "P-1", "property": "refractive index and optical absorption", "method": {"name": "r²SCAN+rVV10 by independent particles, moved to HSE06's gap, without excitons, local fields, phonons or spin–orbit coupling", "program": "dft", "known_error": "In our tests on three crystals of molecules or rare-gas atoms the refractive index was 6 to 9% too high, partly because their relaxed cells are denser than the measured ones."}, "notes": ["Local fields, which are strong in a molecule or a molecular ion, would lower the index most along its bonds, and can halve the birefringence, though they hardly changed a carbonate's.", "The onsets rest on HSE06's gap, which is too narrow in such crystals, and leave out excitons, which lower a real edge and so take back much of that error, or reverse it. In our two tests, that gap lay 0.3 and 0.4 eV above the measured edge of absorption.", "Coordinates of k are in the reciprocal axes of the conventional cell."], "caution": "The crystal's structure or ground state is in some doubt; see the notes after the results.", "structure": {"cell": {"a": 6.928, "b": 7.83, "c": 7.982, "alpha": 73.85, "beta": 85.46, "gamma": 81.56}, "sites": [["C", "2i", 0.0703, 0.2547, 0.1135], ["C", "2i", 0.1211, 0.0584, 0.2011], ["C", "2i", 0.2099, 0.6772, 0.4367], ["C", "2i", 0.2424, 0.4989, 0.5312], ["C", "2i", 0.2612, 0.8111, 0.5041], ["C", "2i", 0.3275, 0.4548, 0.6925], ["C", "2i", 0.3432, 0.7632, 0.6694], ["C", "2i", 0.378, 0.5862, 0.762], ["H", "2i", 0.0124, 1.0058, 0.7747], ["H", "2i", 0.0596, 0.5806, 0.0808], ["H", "2i", 0.1461, 0.7114, 0.3103], ["H", "2i", 0.2198, 0.998, 0.1129], ["H", "2i", 0.2056, 0.3944, 0.4793], ["H", "2i", 0.3807, 0.8659, 0.7234], ["H", "2i", 0.4433, 0.5499, 0.8874], ["O", "2i", 0.0262, 0.7146, 0.029], ["O", "2i", 0.1161, 0.3735, 0.17], ["O", "2i", 0.3047, 0.1553, 0.7377], ["O", "2i", 0.4608, 0.2332, 0.924], ["N", "2i", 0.3671, 0.2697, 0.7903], ["S", "2i", 0.2354, 0.0394, 0.4017]], "relaxed_in": "r²SCAN+rVV10", "starting_structure": "a measured one from the Crystallography Open Database"}, "values": {"refractive_index_at_long_wavelengths": 1.95, "electronic_permittivity": 3.8, "refractive_index_at_589_nm": 2.15, "refractive_index_at_589_nm_by_polarisation": {"at 33° from a": 1.56, "at 33° from c": 1.99, "at 33° from b": 2.74}, "birefringence_at_long_wavelengths": 0.775, "birefringence_at_589_nm": 1.176, "abbe_number": null, "onset_of_direct_absorption_at_1_per_μm_eV": 2.7, "onset_above_band_gap_eV": 0.05, "onset_of_direct_absorption_at_10_per_μm_eV": 2.81, "direct_absorption_at_589_nm_per_μm": 0, "efficiency_of_an_ideal_solar_cell_0.5_μm_thick_by_direct_absorption_percent": 7.5}, "ground_state": {"method": "r²SCAN+rVV10", "program": "dft", "energy_above_hull_meV_per_atom": 351, "magnetic_order": "none"}, "notes_on_the_results": {"notes": ["Every transition is moved up by 0.74 eV, which makes the least direct gap 2.69 eV, as in HSE06. The band gap in HSE06 is 2.66 eV, and without phonons nothing is absorbed between the two.", "The transition across r²SCAN+rVV10's least direct gap, at the zone-boundary point k = (0.5, 0, 0.5), is forbidden or nearly so: its Kane energy 2|p|²/m is under 0.01 eV. The first transition at that point whose mean Kane energy is 1 eV or more lies 0.55 eV higher.", "The polarisations' onsets lie close together: their spread, from where one reaches 1 per μm to where all do, is 0.07 eV.", "Up to 10 eV, the mean ε₂, smoothed by 0.1 eV, has 6 peaks, of which the lowest in energy and the most prominent are 9.3 at 3.1 eV, 3.2 at 5.3 eV, 2.1 at 6.9 eV and 2.0 at 8.1 eV.", "The mean index rises by 0.3394 from 656 to 486 nm, for an Abbe number of 3.4, which doesn't count, since the crystal absorbs at or near those wavelengths.", "Sunlight (AM1.5G) offers 4.4 mA/cm² above the band gap of 2.66 eV, of which a film 500 nm thick on a mirror, with no reflection at its front, absorbs 3.5. With only the radiative loss of a perfect absorber with that gap, a film's efficiency would be 7.5%.", "The remaining notes are on the crystal's structure and ground state.", "In our tests on crystals of molecules, so narrow a gap in r²SCAN+rVV10 was typically 25 to 40% narrower than HSE06's, which may itself be too narrow."]}, "run_times": {"this_property": ["HSE06 single point with band energies (42 atoms, 24 k-points, bands at 5 k-points): 34 s on 16 vCPUs (AMD EPYC).", "r²SCAN+rVV10 single point with independent-particle optics (42 atoms, 48 k-points, 175 bands, k·p interpolation between the k-points): 37 s on 16 vCPUs (AMD EPYC).", "r²SCAN+rVV10 single point with independent-particle optics (42 atoms, 48 k-points, 1 k-point for the optics, 55 empty bands): 23 s on 16 vCPUs (AMD EPYC).", "Together these used 25 vCPU-minutes."]}}